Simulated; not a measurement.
{"property": "binding of a point defect to a dislocation", "host": "InP", "host_structure": "zinc-blende", "dislocation": "perfect screw dislocation", "burgers_vector": "1/2⟨110⟩, 4.18 Å long", "line": "⟨110⟩", "form": "glide set, reconstructed with a double period, which in r²SCAN lies 0.01 eV/Å above the lowest form found", "defect": "interstitial O", "series": ["Interstitials at the perfect screw dislocation (glide set) in InP, by defect", "Interstitial O at the dislocations of InP, by dislocation"], "definition": "The defect's energy in the perfect crystal less that at its best place found at the core, each over the same cell without it, so that a positive value means attraction. The defect is defined by the atoms added and removed, and may take any shape. The main value has the Fermi level at the middle of each method's own gap, and on each side the charge that HSE06 makes stable there, among those found. The cores' own bands keep their filling.", "cell": "A periodic cell of 576 atoms, 16.7 Å long along the line, has two straight dislocations of opposite sign. Each lies 20 Å from the nearest other, and the cell was strained to cancel its mean stress, except along the line. They were begun undissociated, and the cell is too small for widely split partials. One dislocation takes the defect.", "method": "Plane-wave PAW DFT in our DFT code, at 0 K, with no vibrations or spin–orbit coupling. Every run has a cutoff of 330 eV (the middle of its fade, and below the program's default for many elements) and Gaussian smearing of 0.01 eV. r²SCAN relaxed the structures, at its own lattice. The values in HSE06 and a dielectric-dependent r²SCAN hybrid (10.3% exact exchange, which is 1/ε∞ in r²SCAN) are single points on those. Each supercell's energy follows our DFT code's search for lower electronic states, magnetic ones included. The reference is a perfect supercell of 576 atoms with the same length along the line. Forces are under 0.02 eV/Å, at the k-point (¼, ¼, ¼). Charged cells have Kumagai and Oba's correction, with r²SCAN's static permittivity (a mean of 12.7), and the two cells are aligned by the potential at the atoms farthest from the cores. A charge counts only where our own test finds its carriers bound to the defect, and not spread through the cell or along a core. A carrier that only a hybrid's own relaxation would trap is missed.", "search": "At the core the learned potential PET-MAD made 96 relaxations, from unlike hollows and other places and from random leaps. At each charge of the main search another learned potential relaxed 76 starts. In 112 more in all, the interstitial had changed places with a near atom. DFT relaxed 20 structures: the lowest of those, and at other charges its own lowest and some with a bond opened. The perfect crystal was searched likewise, with 5 in DFT.", "known_errors": "This kind of calculation missed its small check against measurements. In Si, r²SCAN binds neutral O 44% and neutral B 90% more strongly than measured, and neutral Au 53% more weakly, though measurements average over sites. A weaker check of sites, mostly against images of nitride alloys, passed with 9 of 10: in eight cases in GaN, AlN and diamond (four from one experiment) r²SCAN puts the solute on the observed side of the core, as its size alone would, and in GaN it picks the dislocation that gathers more Al, but not the one that gathers more Mg. Binding energies in other hosts, and the charge levels, are unchecked. In 15 repeats, a cell with 1.8 times the atoms changed r²SCAN's binding by 0.025 eV (3%) on average, and by up to 0.08 eV (20%) for a charged dopant in GaAs. In 5, a longer line changed it by 0.016 eV (1%) on average. In 29 random cases, two searches from different seeds, one twice as wide and neither with exchanges of atoms, gave main values within 0.05 eV in 25. For a vacancy and an interstitial in SiC they differed by 0.6 and 0.7 eV (19 and 66%). In 6 cases the energy at some charge differed by over 0.1 eV, so the other charges and the levels are less sure. On 67 bindings in 14 semiconductors, r²SCAN in VASP differed by 0.024 eV (2%) on average, and at most by 0.18 eV (43%), for Cu in InP. That leaves out five in which VASP ended in another spin state, and those in which it gave no value. In 58 tests of r²SCAN, PBEsol and RPBE on small cells, these settings gave forces within 0.5% of those at 600 eV with the default cores.", "charge": {"at_the_core": 0, "in_the_perfect_crystal": 0}, "binding_energy_eV": {"r²SCAN": 1.24, "HSE06": 1.17, "dielectric-dependent r²SCAN hybrid": 1.22}, "agreement": "All find attraction. They span 0.07 eV, or 6% of their mean size.", "by_charge": {"+2": {"r²SCAN at the core": "1 P + 1 In at 1.58–2.13 Å, 0.0 μB, but not stable while the clean core is neutral, so the core itself may hold these carriers", "r²SCAN in the perfect crystal": "not calculated"}, "+1": {"r²SCAN at the core": "1 P + 1 In at 1.58–2.12 Å, 1.0 μB, but not stable while the clean core is neutral, so the core itself may hold these carriers", "r²SCAN in the perfect crystal": "not calculated"}, "0": {"r²SCAN at the core": "1 P + 1 In at 1.62–2.23 Å, 0.0 μB", "r²SCAN in the perfect crystal": "1 P + 1 In at 1.58–2.05 Å, 0.0 μB", "binding_eV": {"r²SCAN": 1.24, "HSE06": 1.17}}, "−1": {"r²SCAN at the core": "leaves electrons in a band", "r²SCAN in the perfect crystal": "not calculated"}, "−2": {"r²SCAN at the core": "leaves electrons in a band", "r²SCAN in the perfect crystal": "leaves electrons in a band"}}, "charge_levels": {"about": "Transitions between the charges that count, in eV above the perfect crystal's valence edge, so with no shallow, hydrogen-like ones. HSE06 has only the charges that r²SCAN makes stable, or nearly so, in or near its gap, at the core or in the crystal. The core's are given only within the window in which the clean core stays neutral, as judged by the clean array's bands and by opening a bond to trap two carriers.", "r²SCAN": {"crystal's_gap": 1.03, "in_the_perfect_crystal": "none found", "window": [0.25, 0.93], "at_the_core": "none found", "binding_eV_with_the_Fermi_level_at_the_window's_ends": [1.24, 1.24]}, "HSE06": {"crystal's_gap": 1.36, "in_the_perfect_crystal": "none found", "window": [0.55, 1.25], "at_the_core": "none found", "binding_eV_with_the_Fermi_level_at_the_window's_ends": [1.17, 1.17]}}, "by_place": {"about": "r²SCAN's binding at each unlike place that it relaxed, with the charge 0 there and in the perfect crystal.", "columns": ["x from the core's middle (Å)", "y", "the clean site's volume (% over the crystal's)", "nearest atoms", "binding (eV)"], "rows": [[0.3, 0.4, 3.2, "1 P + 1 In at 1.62–2.23 Å", 1.24], [-0.5, 0.4, 3.2, "2 In at 2.05 Å", 1.21], [1.9, 3.0, 2.3, "1 P + 1 In at 1.59–2.13 Å", 0.97], [1.9, 3.0, 2.2, "1 P + 1 In at 1.59–2.13 Å", 0.91], [-0.3, -1.3, 1.2, "1 P + 1 In at 1.58–2.11 Å", 0.84], [0.6, -1.1, 4.7, "1 P + 1 In at 1.58–2.11 Å", 0.3]]}, "structures_in_r²SCAN": {"about": "Of the main states. Atoms are given in Å from the guest, with z along the line, and at the core y normal to {111}. The crystal's nearest neighbours are 2.56 Å apart. An interstitial's clean site is the six nearest atoms of the clean cell. A Löwdin charge depends on its basis, and suits only a comparison of the two places.", "clean_core": {"period_ang": 8.35, "in_8.35_ang_of_line": {"rings_of_3_4_5_or_7_atoms": {"5": 4, "7": 8}, "atoms_without_their_four_usual_neighbours": {"In bonded to 1 In and 3 P": 2, "P bonded to 3 In and 1 P": 2}}, "shortest_and_longest_bonds_ang": {"In–P": [2.52, 2.69], "P–P": [2.26, 2.26], "In–In": [2.95, 2.95]}, "least_and_greatest_bond_angle_deg": [90, 128]}, "at_the_core": {"ang_from_the_core's_middle": 0.5, "clean_site's_Voronoi_volume_percent_over_the_crystal's": 3.2, "electron's_potential_energy_at_the_clean_site_over_the_far_atoms'_eV": -0.16, "nearest_atoms": "1 P + 1 In at 1.62–2.23 Å", "host_atoms_that_moved_over_0.3_bonds": 2, "Lowdin_charge_e": -0.73, "moment_added_to_the_cell_muB": 0.0, "atoms": ["O 0.00 0.00 0.00", "P 0.07 -0.50 1.54", "In -1.52 0.53 -1.55", "In 2.05 0.30 -1.58", "P 0.00 -0.43 -3.28", "In 2.30 0.31 2.58", "In -0.02 -3.06 1.66", "In -1.62 0.53 3.11", "P 3.51 -0.54 0.41", "P 2.14 2.79 -0.76", "P -1.53 2.94 2.07", "P -1.49 3.03 -2.07", "In -0.07 -2.95 -2.65", "P 1.17 -3.84 -0.45", "In 0.87 3.70 1.44", "P -3.82 -0.48 -1.32"]}, "in_the_perfect_crystal": {"nearest_atoms": "1 P + 1 In at 1.58–2.05 Å", "host_atoms_that_moved_over_0.3_bonds": 0, "Lowdin_charge_e": -0.77, "moment_added_to_the_cell_muB": 0.0, "relaxation_volume_from_the_cell's_pressure_ang3": 13.8, "atoms": ["O 0.00 0.00 0.00", "P 0.23 1.51 0.42", "In 0.28 -1.97 0.51", "In -0.98 2.24 -1.67", "P 1.54 -2.42 -1.63", "P -2.21 -2.42 0.53", "In 2.72 2.07 0.51", "In -0.94 2.06 2.62", "P 0.27 1.16 -3.64", "P -3.31 1.16 -1.57", "P 1.52 -2.33 2.67", "In 0.27 -1.40 -3.61", "In -3.29 -1.40 -1.56", "P 3.88 1.13 -1.57", "P -3.32 1.13 2.60", "In 3.90 -1.44 -1.56", "In -3.33 -1.44 2.61"]}}, "run_times": ["r²SCAN relaxation of the host alone in the dipole's cell, with a search for lower electronic states, in our DFT code (576 atoms): 54 s on one H200.", "a search of a defect's sites and shapes, with the learned potential PET-MAD, 2 runs (576 atoms): 333 to 563 s each on 16 vCPUs (AMD EPYC, AMD EPYC 9755).", "r²SCAN relaxation of the defect in the dipole's cell, with a search for lower electronic states, in our DFT code, 20 runs (577 atoms): 54 to 409 s each on one H100.", "relaxations with a learned potential, and not DFT, 11 runs (577 atoms): 9 to 25 s each on one shared H100.", "r²SCAN relaxation of the host after the guest has left, in the dipole's cell, with a search for lower electronic states, in our DFT code, 5 runs (576 atoms): 59 to 73 s each on one H100.", "HSE06 single point of the defect in the dipole's cell, with a search for lower electronic states, in our DFT code, 2 runs (577 atoms): 127 to 134 s each on one H100.", "HSE06 single point of the host alone in the dipole's cell, with a search for lower electronic states, in our DFT code (576 atoms): 109 s on one H200.", "r²SCAN relaxation of carriers that the clean core traps, in the dipole's cell, with a search for lower electronic states, in our DFT code, 3 runs (576 atoms): 59 to 450 s each on one H200.", "r²SCAN relaxation of carriers that the clean core traps, in the dipole's cell, with a search for lower electronic states, in our DFT code (576 atoms): 65 s on one H100.", "HSE06 single point of carriers that the clean core traps, in the dipole's cell, with a search for lower electronic states, in our DFT code, 2 runs (576 atoms): 107 to 114 s each on one H200.", "dielectric-dependent r²SCAN hybrid single point of the defect in the dipole's cell, with a search for lower electronic states, in our DFT code (577 atoms): 168 s on one H100.", "dielectric-dependent r²SCAN hybrid single point of the host alone in the dipole's cell, with a search for lower electronic states, in our DFT code (576 atoms): 151 s on one H100.", "r²SCAN relaxation of the host alone in the perfect supercell, with a search for lower electronic states, in our DFT code (576 atoms): 46 s on one H100.", "r²SCAN relaxation of the defect in the perfect supercell, with a search for lower electronic states, in our DFT code, 5 runs (577 atoms): 53 to 61 s each on one H100.", "HSE06 single point of the defect in the perfect supercell, with a search for lower electronic states, in our DFT code (577 atoms): 139 s on one H100.", "HSE06 single point of the host alone in the perfect supercell, with a search for lower electronic states, in our DFT code (576 atoms): 111 s on one H200.", "dielectric-dependent r²SCAN hybrid single point of the defect in the perfect supercell, with a search for lower electronic states, in our DFT code (577 atoms): 171 s on one H100.", "dielectric-dependent r²SCAN hybrid single point of the host alone in the perfect supercell, with a search for lower electronic states, in our DFT code (576 atoms): 148 s on one H200."]}